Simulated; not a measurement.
{"formula": "SiP2O7", "space_group": "Pa-3", "property": "formation and cohesive energy", "units": {"formation energy": "eV per atom", "cohesive energy": "eV per atom"}, "notes": ["These energies are for 0 K, without zero-point motion, and without spin–orbit coupling unless their method names it.", "The starting structure is a calculated one from the Materials Project, with 40 atoms in the primitive cell.", "This is the small average cell, with straight P–O–P links. The real cubic crystal has a cell 27 times as large, in which most are bent.", "A method without structure_from relaxed the crystal itself. Its time sums all of its runs on this crystal, with any search of magnetic orders. A method with structure_from starts from that ground state, whose runs its time leaves out, and so does one with relaxed_again_from, which then relaxes the crystal by its own method. Runs on elements and free atoms, which many crystals share, are mostly left out too. Machines differ, so like runs' times can differ severalfold. K-points are counted before symmetry."], "calculated": {"the local density approximation": [{"method": "LDA", "program": "our DFT code", "notes": ["Its PAW files were made for PBE, and in tests two programs' LDA formation energies typically differed by 0.01 eV per atom, and by 0.02 in oxides."], "values": {"formation energy": -2.657}, "vCPU_hours": 0.079, "longest_run": "Our DFT code, LDA single point with band energies (40 atoms, 3×3×3 k-mesh, bands at 15 k-points): 14 s on 4 vCPUs (AMD EPYC)"}], "GGAs": [{"method": "BLYP", "program": "our DFT code", "values": {"formation energy": -2.22}, "vCPU_hours": 0.15, "longest_run": "Our DFT code, BLYP single point (40 atoms, 5×5×5 k-mesh): 35 s on 4 vCPUs (Intel Xeon)"}, {"method": "PBE", "program": "our DFT code", "values": {"formation energy": -2.236}, "vCPU_hours": 0.14, "longest_run": "Our DFT code, PBE single point (40 atoms, 5×5×5 k-mesh): 29 s on 4 vCPUs (Intel Xeon)"}, {"method": "PBEsol", "program": "our DFT code", "values": {"formation energy": -2.364}, "vCPU_hours": 0.08, "longest_run": "Our DFT code, PBEsol single point with band energies (40 atoms, 3×3×3 k-mesh, bands at 15 k-points): 14 s on 4 vCPUs (AMD EPYC)"}, {"method": "revPBE", "program": "our DFT code", "values": {"formation energy": -2.069}, "vCPU_hours": 0.15, "longest_run": "Our DFT code, revPBE single point (40 atoms, 5×5×5 k-mesh): 33 s on 4 vCPUs (Intel Xeon)"}, {"method": "RPBE", "program": "our DFT code", "values": {"formation energy": -2.054}, "vCPU_hours": 0.089, "longest_run": "Our DFT code, RPBE single point (40 atoms, 3×3×3 k-mesh, spin-polarised): 12 s on 4 vCPUs (AMD EPYC)"}], "GGAs with dispersion forces": [{"method": "BEEF-vdW", "program": "VASP 6.6.1", "values": {"formation energy": -2.208}}, {"method": "optB86b-vdW", "program": "VASP 6.6.1", "values": {"formation energy": -2.353}}, {"method": "optB88-vdW", "program": "VASP 6.6.1", "values": {"formation energy": -2.376}}, {"method": "PBE+D3", "program": "our DFT code", "values": {"formation energy": -2.279}, "vCPU_hours": 0.08, "longest_run": "Our DFT code, PBE+D3 single point with band energies (40 atoms, 3×3×3 k-mesh, bands at 15 k-points): 14 s on 4 vCPUs (AMD EPYC)"}, {"method": "rev-vdW-DF2", "program": "VASP 6.6.1", "values": {"formation energy": -2.34}}, {"method": "revPBE+D3", "program": "our DFT code", "values": {"formation energy": -2.149}, "vCPU_hours": 0.097, "longest_run": "Our DFT code, revPBE+D3 single point (40 atoms, 3×3×3 k-mesh, spin-polarised): 26 s on 4 vCPUs (Intel Xeon)"}, {"method": "rVV10", "program": "VASP 6.6.1", "values": {"formation energy": -2.288}}, {"method": "vdW-DF-cx", "program": "VASP 6.6.1", "values": {"formation energy": -2.328}}, {"method": "vdW-DF2", "program": "VASP 6.6.1", "values": {"formation energy": -2.243}}, {"method": "vdW-DF3-opt2", "program": "VASP 6.6.1", "values": {"formation energy": -2.376}}], "meta-GGAs": [{"method": "LAK", "program": "VASP 6.6.1", "values": {"formation energy": -2.441}}, {"method": "MS2", "program": "VASP 6.6.1", "values": {"formation energy": -2.316}, "notes_on_the_results": {"notes": ["Its formation energy is from Si (space group Fd-3m), black P (space group Cmce; measured enthalpies usually start from red P or else from white P, which lies higher) and O₂ molecules."]}}, {"method": "revTPSS", "program": "VASP 6.6.1", "notes": ["In our tests this functional took one or more elements, which it isn't run on, to energies that seem too low by over 0.1 eV per atom. A compound could do the same."], "values": {"formation energy": -2.299}, "notes_on_the_results": {"notes": ["Its formation energy is from Si (space group Fd-3m), black P (space group Cmce; measured enthalpies usually start from red P or else from white P, which lies higher) and O₂ molecules."]}}, {"method": "r²SCAN", "program": "our DFT code", "values": {"formation energy": -2.469, "cohesive energy": 5.6}, "vCPU_hours": 0.14, "longest_run": "Our DFT code, r²SCAN single point (40 atoms, 3×3×3 k-mesh, spin-polarised): 14 s on 4 vCPUs (AMD EPYC)"}, {"method": "r²SCAN+D3", "program": "our DFT code", "values": {"formation energy": -2.496}, "vCPU_hours": 0.14, "longest_run": "Our DFT code, r²SCAN+D3 single point (40 atoms, 3×3×3 k-mesh, spin-polarised): 14 s on 4 vCPUs (AMD EPYC)"}, {"method": "r²SCAN+D4", "program": "our DFT code", "values": {"formation energy": -2.506}, "vCPU_hours": 0.12, "longest_run": "Our DFT code, r²SCAN+D4 single point with band energies (40 atoms, 3×3×3 k-mesh, bands at 2 k-points): 20 s on 4 vCPUs (Intel Xeon)"}, {"method": "r²SCAN+rVV10", "program": "our DFT code", "values": {"formation energy": -2.513, "cohesive energy": 5.7}, "vCPU_hours": 0.24, "longest_run": "Our DFT code, r²SCAN+rVV10 single point with band energies (40 atoms, 3×3×3 k-mesh, bands at 15 k-points): 18 s on 16 vCPUs (Intel Xeon)"}, {"method": "SCAN", "program": "VASP 6.6.1", "values": {"formation energy": -2.498}, "notes_on_the_results": {"notes": ["Its formation energy is from Si (space group Fd-3m), black P (space group Cmce; measured enthalpies usually start from red P or else from white P, which lies higher) and O₂ molecules."]}}], "hybrid functionals": [{"method": "B3LYP", "program": "our DFT code", "values": {"formation energy": -2.409}, "vCPU_hours": 0.6, "longest_run": "Our DFT code, B3LYP relaxation (40 atoms, 2×2×2 k-mesh, 6 steps): 67 s on 16 vCPUs (Intel Xeon)"}, {"method": "HSE06", "program": "our DFT code", "values": {"formation energy": -2.394}, "vCPU_hours": 0.38, "longest_run": "Our DFT code, HSE06 relaxation (40 atoms, 2×2×2 k-mesh, 6 steps): 24 s on 16 vCPUs (AMD EPYC)"}, {"method": "HSE06+D3", "program": "our DFT code", "values": {"formation energy": -2.431}, "vCPU_hours": 0.45, "longest_run": "Our DFT code, HSE06+D3 relaxation (40 atoms, 2×2×2 k-mesh, 5 steps): 26 s on 16 vCPUs (AMD EPYC)"}, {"method": "HSEsol", "program": "our DFT code", "values": {"formation energy": -2.5}, "vCPU_hours": 0.85, "longest_run": "Our DFT code, HSEsol relaxation (40 atoms, 2×2×2 k-mesh, 7 steps): 2.2 min on 16 vCPUs (AMD EPYC)"}, {"method": "PBE0", "program": "our DFT code", "values": {"formation energy": -2.397}, "vCPU_hours": 0.36, "longest_run": "Our DFT code, PBE0 relaxation (40 atoms, 2×2×2 k-mesh, 6 steps): 22 s on 16 vCPUs (AMD EPYC)"}, {"method": "r²SCAN0", "program": "our DFT code", "values": {"formation energy": -2.553}, "vCPU_hours": 0.34, "longest_run": "Our DFT code, r²SCAN0 relaxation (40 atoms, 2×2×2 k-mesh, 6 steps): 21 s on 16 vCPUs (AMD EPYC)"}, {"method": "r²SCANh", "program": "our DFT code", "values": {"formation energy": -2.504}, "vCPU_hours": 0.35, "longest_run": "Our DFT code, r²SCANh relaxation (40 atoms, 2×2×2 k-mesh, 5 steps): 19 s on 16 vCPUs (AMD EPYC)"}]}, "without_a_value": [{"methods": ["AM05 in VASP"], "why": "It ran, and gave no value of this that we count. Its report says: Elemental O couldn't be calculated in AM05, so there is no formation energy."}, {"methods": ["r²SCAN-L in VASP"], "why": "Our set-up doesn't run it."}, {"methods": ["OFR2 in VASP"], "why": "Our set-up doesn't run it."}]}